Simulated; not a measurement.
{"formula": "La2Co4Ge3Sb", "space_group": "P4mm", "property": "plasma frequency and Fermi velocity", "method": {"name": "r²SCAN", "program": "The DFT code and BoltzTraP2 26.3.1", "known_error": "In our tests on 28 metals, its plasma frequencies missed the measured ones by 13% in the median and were mostly too high, most of all in the magnets Fe and FeSn, at 1.7 and 2.6 times the measured."}, "notes": ["BoltzTraP2 interpolated the bands from 12870 irreducible k-points. The sums over the Fermi surface are at 300 K, without spin–orbit coupling, averaged over magnetic domains. The plasma frequency is Drude's, unscreened. All electrons are taken to have one mean free path λ, which isn't calculated. Correlations that make electrons heavier are left out.", "These are the figures of the magnetic order that is given, and can change much with that order.", "The remaining notes are on the crystal's structure and ground state.", "r²SCAN puts the magnetic metals Cr, Fe and Co too low in energy beside many of their compounds, so one that has been made can seem unstable, most of all where that element is among its competing phases.", "r²SCAN can give a metal moments that are too large, or that the real one lacks, and can choose the wrong order."], "caution": "The crystal's structure or ground state is in some doubt; see the notes after the results.", "structure": {"cell": {"a": 4.194, "c": 10.334}, "sites": [["La", "1a", 0, 0, 0], ["La", "1b", 0.5, 0.5, 0.4836], ["Co", "2c", 0.5, 0, 0.2395], ["Co", "2c", 0.5, 0, 0.7208], ["Ge", "1a", 0, 0, 0.3487], ["Ge", "1a", 0, 0, 0.6141], ["Ge", "1b", 0.5, 0.5, 0.1358], ["Sb", "1b", 0.5, 0.5, 0.853]], "relaxed_in": "r²SCAN", "starting_structure": "a calculated one, made by putting other elements into a structure from the Materials Project or the Crystallography Open Database and relaxing it with the learned potential PET-OMat"}, "values": {"plasma_frequency_eV": 2.66, "rms_fermi_velocity_1e5_m_per_s": 3.12, "resistivity_times_mean_free_path_1e-16_ohm_m2": 22.7, "lowest_plasma_frequency_eV": 2.44, "highest_plasma_frequency_eV": 3.04, "resistivity_times_mean_free_path_along_best_axis_1e-16_ohm_m2": 18.2, "resistivity_times_mean_free_path_along_worst_axis_1e-16_ohm_m2": 26.0}, "ground_state": {"method": "r²SCAN", "program": "dft", "energy_above_hull_meV_per_atom": 74, "magnetic_order": "antiferromagnetic"}, "notes_on_the_results": {"notes": ["The plasma frequency is 2.44 eV in the ab plane and 3.04 along c, with a root mean square of 2.66. On their own k-mesh, these sums have 0.50 states per eV and atom at the Fermi level.", "The resistivity times λ is 26.0 × 10⁻¹⁶ Ω m² in the ab plane and 18.2 along c, with a harmonic mean of 22.7.", "The remaining notes are on the crystal's structure and ground state.", "In its magnetic order, a distortion strains the crystal by up to 1.3%, which is averaged out in the structure that is given."]}, "run_times": {"this_property": ["r²SCAN single point with band energies, 61 runs (20 atoms, 288 k-points, spin-polarised): from 59 s (bands at 50 k-points) to 5.7 min (bands at 393 k-points) on 16 vCPUs (AMD EPYC), summing to 4.4 h.", "BoltzTraP2, band interpolation and Boltzmann transport, 5 runs (20 atoms, 20 bands): from 5 s (50 irreducible k-points) to 22 s (1,764 irreducible k-points) on 4 vCPUs (AMD EPYC), summing to 46 s.", "BoltzTraP2, band interpolation and Boltzmann transport, 2 runs (20 atoms, 20 bands): 2.9 min (4,720 irreducible k-points) and 9.3 min (12,870 irreducible k-points) on 32 vCPUs (AMD EPYC).", "Together these used 76 vCPU-hours."]}}